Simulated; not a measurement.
{"formula": "La2ZnSb4", "space_group": "P-4m2", "property": "optical response and colour of a metal", "method": {"name": "r²SCAN+rVV10", "program": "dft", "known_error": "In our tests on 21 metals, its reflectance near 633 nm missed the measured one by 4 percentage points in the median, but by 19 to 28 in copper, TiN and AuAl₂, and in an earlier test by 38 in VN."}, "notes": ["The spectrum is that of independent particles, without local fields or spin–orbit coupling. The free electrons' damping isn't calculated, but taken as 0.1 eV. The transitions between bands are smeared by 0.1 eV, and their lifetimes, which would smooth peaks and dips, are left out.", "A reflectance is a flat surface's at normal incidence, and the colour is that of its mirror reflection in daylight. They and ε are means over polarisations. The film is free-standing and has that mean ε, and the sunlight is AM1.5G. The sphere is far smaller than the wavelength, and a value for a range is a mean over photon energy.", "r²SCAN+rVV10 misplaces the f levels of La, so the transitions from or to them are unreliable.", "The lowest plasmon is taken as the first energy at which ε₁ rises through zero with an ε₂ under 2, or under 5 if that zero is sharp. The strongest peak of energy loss can lie far higher. Over 8 eV ε₁ often grazes zero, so the plasmon can be many eV wide, and another zero could have counted. Its energy hasn't been tested against measurement."], "structure": {"cell": {"a": 4.412, "c": 10.22}, "sites": [["La", "2g", 0, 0.5, 0.2475], ["Zn", "1a", 0, 0, 0], ["Sb", "1c", 0.5, 0.5, 0.5], ["Sb", "1d", 0, 0, 0.5], ["Sb", "2g", 0, 0.5, 0.854]], "relaxed_in": "r²SCAN+rVV10", "starting_structure": "a calculated one from the Materials Project"}, "values": {"unscreened_plasma_energy_of_free_electrons_eV": 4.43, "least_unscreened_plasma_energy_over_polarisations_eV": 1.69, "polarisation_of_plasmon_and_onset": "across c", "lowest_plasmon_eV": 14.15, "interband_onset_eV": null, "reflectance_percent": {"450 nm": 45, "550 nm": 45, "633 nm": 41, "650 nm": 40}, "permittivity_at_633_nm": {"ε1": 9.2, "ε2": 12}, "interband_ε2": {"0.5 eV": 25, "0.75 eV": 20, "1 eV": 13, "1.25 eV": 8.0, "1.5 eV": 7.8, "2 eV": 13, "3 eV": 16, "5 eV": 8.8}, "colour_CIELAB": {"L*": 72, "a*": -1, "b*": -1, "C*": 2}, "sunlight_absorbed_by_an_opaque_piece_percent": 50, "daylight_through_a_10_nm_film_percent": 30, "width_of_hyperbolic_range_eV": 0.45, "absorption_of_a_small_sphere_in_water_um2_per_um3": {"400 to 700 nm": 12, "700 to 1350 nm": 8.4}, "mean_interband_ε2_from_800_to_2500_nm": 14}, "ground_state": {"method": "r²SCAN+rVV10", "program": "dft", "energy_above_hull_meV_per_atom": 0, "magnetic_order": "none"}, "notes_on_the_results": {"notes": ["The free electrons' plasma energy is 4.43 eV (5.3 across c and 1.7 along c). The plasmon is given for light polarised across c, where the crystal conducts best. That polarisation's ε₁ first rises through zero at 1.53 eV, but with an ε₂ of 8.1 that is too damped to count as a plasmon. The lowest zero that is sharp, or has little loss, is the plasmon at 14.15 eV.", "Up to 8 eV, the mean ε₂ of the transitions between bands has a local peak of 17 at 3.4 eV. For light polarised across c, the ε₂ of the transitions between bands is already over 1 at 0.3 eV, the lowest energy that is looked at, so no onset is given. A clear window, in which it stays under 1 just above the plasmon, is looked for only where the plasmon lies under 5 eV.", "Between 0.5 and 5 eV, a small sphere of it in water absorbs with its most prominent peak at 1.43 eV, where its cross-section for each volume is 14 μm² per μm³ and ε is −3.1 + 7.8i for the polarisation that absorbs most. By 5 eV that cross-section has risen further, to 60. The sphere's plasmon needs ε₁ near −3.5 and a small ε₂.", "From 0.50 eV to 0.95 eV the crystal is hyperbolic: ε₁ is negative for one polarisation and positive for another, and in both larger in size than ε₂. The loss matters least at 0.64 eV, where ε is −57 + 37i across c and 15 + 9.9i along c. Its lower end is set by the positive ε₁, and just beyond it ε is 10 + 11i along c. Its upper end is set by the positive ε₁, and just beyond it ε is 13 + 14i along c. The next widest such range is from 1.09 to 1.30 eV."]}, "run_times": {"this_property": ["r²SCAN+rVV10 single point with independent-particle optics (7 atoms, 294 k-points, 79 empty bands): 45 min on 4 vCPUs (AMD EPYC)."]}}